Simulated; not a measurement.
{"formula": "K3P", "space_group": "P6_3/mmc", "property": "phonon spectrum", "method": {"name": "harmonic phonons by finite displacements in r²SCAN+rVV10", "program": "Our DFT code for the forces and phonopy 4.13 for the interpolation, with our own scripts for the force constants and sums", "known_error": "In our tests of r²SCAN, 11 of 136 crystals with a measured structure had an imaginary mode, and in 7 crystals whose lowest mode was at 20i to 73i cm⁻¹, VASP's lay within 9 cm⁻¹ of it."}, "notes": ["The LO–TO splitting is from Born charges and ε∞ found by perturbation theory in our DFT code with r²SCAN.", "The optical frequencies at Γ are without the shift of the longitudinal modes.", "The zone's boundary is listed only where a wave doubles the cell.", "A negative frequency is an imaginary one."], "caution": "Some of these results are doubtful; see the notes after them.", "structure": {"cell": {"a": 5.636, "c": 9.96}, "sites": [["K", "2b", 0, 0, 0.25], ["K", "4f", "1/3", "2/3", 0.5814], ["P", "2c", "1/3", "2/3", 0.25]], "relaxed_in": "r²SCAN+rVV10", "starting_structure": "a calculated one from the Materials Project"}, "values": {"has_imaginary_modes": true, "most_imaginary_frequency_cm-1": -21, "most_imaginary_at": "K", "highest_frequency_cm-1": 210, "optical_frequencies_at_gamma_cm-1": [62, 62, 63, 63, 65, 66, 97, 97, 102, 108, 108, 111, 111, 143, 150, 152, 173, 173, 175, 175, 180], "highest_longitudinal_frequency_at_gamma_cm-1": 210, "frequencies_at_zone_boundary_cm-1": {"M": [21, 24, 50, 50, 59, 64, 67, 71, 91, 97, 105, 105, 113, 127, 128, 139, 150, 151, 158, 159, 172, 173, 174, 184], "A": [31, 31, 31, 31, 60, 60, 87, 87, 87, 87, 92, 92, 110, 110, 110, 110, 128, 128, 174, 174, 174, 174, 197, 197], "L": [31, 31, 50, 50, 67, 67, 76, 76, 86, 86, 115, 115, 119, 119, 120, 120, 131, 131, 171, 171, 172, 172, 184, 184]}, "dispersion_cm-1": {"(ζ, 0, 0)": {"ζ = 0": [0, 0, 0, 62, 62, 63, 63, 65, 66, 97, 97, 102, 108, 111, 111, 123, 143, 150, 152, 173, 175, 175, 180, 210], "ζ = 1/8*": [16, 17, 36, 49, 61, 61, 64, 72, 73, 98, 99, 102, 106, 106, 117, 126, 144, 147, 151, 173, 175, 177, 177, 208], "ζ = 1/4*": [26, 33, 36, 51, 56, 65, 68, 74, 81, 97, 102, 102, 107, 116, 122, 130, 144, 146, 150, 170, 173, 174, 178, 202], "ζ = 3/8*": [17, 34, 45, 51, 52, 66, 70, 74, 91, 93, 104, 104, 113, 124, 126, 136, 147, 150, 153, 162, 173, 173, 176, 192], "ζ = 1/2": [21, 24, 50, 50, 59, 64, 67, 71, 91, 97, 105, 105, 113, 127, 128, 139, 150, 151, 158, 159, 172, 173, 174, 184]}, "(ζ, ζ, 0)": {"ζ = 0": [0, 0, 0, 62, 62, 63, 63, 65, 66, 97, 97, 102, 108, 111, 111, 123, 143, 150, 152, 173, 175, 175, 180, 210], "ζ = 1/6*": [32, 33, 38, 42, 66, 67, 70, 71, 85, 94, 100, 105, 109, 119, 124, 134, 144, 146, 150, 167, 173, 174, 178, 199], "ζ = 1/4*": [8, 33, 43, 58, 60, 68, 69, 71, 96, 102, 105, 106, 107, 127, 135, 143, 147, 149, 151, 158, 169, 171, 175, 186], "ζ = 1/3": [-21, 43, 47, 47, 64, 64, 66, 74, 104, 104, 106, 106, 114, 129, 146, 146, 152, 152, 153, 153, 160, 172, 177, 177], "ζ = 1/2": [21, 24, 50, 50, 59, 64, 67, 71, 91, 97, 105, 105, 113, 127, 128, 139, 150, 151, 158, 159, 172, 173, 174, 184]}, "(0, 0, ζ)": {"ζ = 0": [0, 0, 0, 62, 62, 63, 63, 66, 75, 97, 97, 102, 108, 108, 111, 111, 143, 150, 173, 173, 175, 175, 180, 199], "ζ = 1/8*": [8, 8, 19, 55, 55, 66, 70, 70, 76, 96, 96, 103, 108, 108, 111, 111, 141, 145, 174, 174, 175, 175, 183, 199], "ζ = 1/4*": [15, 15, 37, 47, 47, 66, 76, 76, 79, 95, 95, 103, 108, 108, 111, 111, 135, 138, 174, 174, 175, 175, 189, 199], "ζ = 3/8*": [23, 23, 39, 39, 51, 64, 82, 82, 84, 92, 92, 101, 109, 109, 110, 110, 128, 133, 174, 174, 175, 175, 194, 199], "ζ = 1/2": [31, 31, 31, 31, 60, 60, 87, 87, 87, 87, 92, 92, 110, 110, 110, 110, 128, 128, 174, 174, 174, 174, 197, 197]}}, "density_of_states": {"bin_width_cm-1": 20, "percent_of_modes": [1, 8, 9, 16, 9, 16, 12, 8, 16, 6, 1], "percent_imaginary": 0.2}, "mean_frequency_cm-1": null, "zero_point_energy_meV_per_atom": null, "vibrational_entropy_J_per_K_mol_atoms": null, "isochoric_heat_capacity_J_per_K_mol_atoms": null}, "ground_state": {"method": "r²SCAN+rVV10", "program": "our DFT code", "energy_above_hull_meV_per_atom": 0, "magnetic_order": "none"}, "notes_on_the_results": {"notes": ["The force constants are from frozen waves at 4 distinct wavevectors, on a superlattice that is at least 11 Å across. One more wave was calculated, where the interpolation was imaginary.", "There are imaginary modes at 1 of the 5 wavevectors that were calculated. The lowest calculated mode is 21i cm⁻¹ at K. It has 100% of its kinetic energy on K. K moves furthest. So the crystal would probably distort at 0 K, unless zero-point motion prevents it. Heat can make such a structure stable, which harmonic phonons can't show.", "The sums over the modes don't count as values, since they need every mode to be real. With every imaginary mode, which is 0.2% of all, taken as a real one of the same size, the sums over the zone give a mean frequency of 109 cm⁻¹, a zero-point energy of 20.4 meV per atom, and at 298 K an entropy of 44.5 and a heat capacity of 24.3 J/(K·mol of atoms).", "The dispersion's lines are in the reciprocal axes of the conventional cell, and run from Γ up to the wave that doubles the primitive cell. A point with * is interpolated, which is least sure for the lowest branches, and can make a real mode imaginary. At ζ = 0 the longitudinal modes have their shift for that direction. Here the interpolation may well make the lowest modes too soft.", "The remaining notes are on the crystal's structure and ground state.", "At its size, the gap in r²SCAN+rVV10 is typically 20 to 40% too narrow, by our tests, and can be under half the real one."]}, "run_times": {"this_property": ["Our DFT code, r²SCAN+rVV10 single point, 2 runs (8 atoms): 14 s (375 k-points) and 15 s (384 k-points) on 4 vCPUs (AMD EPYC).", "Our DFT code, r²SCAN+rVV10 single point, 20 runs: from 14 s (8 atoms, 384 k-points) to 64 s (24 atoms, 5×5×5 k-mesh) on 16 vCPUs (AMD EPYC), summing to 11 min.", "Our DFT code, r²SCAN DFPT permittivity and Born charges with their ground state (8 atoms, 196 k-points, 405-point k-mesh for the density and further k-points of its own for the field's response): 39 s on 16 vCPUs (AMD EPYC).", "phonopy, phonon spectrum and thermal properties from given force constants (8 atoms): 2 s on 4 vCPUs (Intel Xeon).", "phonopy, phonon density of states from given force constants (8 atoms): 2 s on 4 vCPUs (Intel Xeon).", "phonopy, phonon dispersion from given force constants (8 atoms): 1 s on 4 vCPUs (Intel Xeon).", "Together these used 3.1 vCPU-hours."]}}